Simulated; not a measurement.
{"material": "amorphous Sr₀.₈Zr₀.₂O₁.₂ on GaN", "family": "amorphous insulators on GaN and silicon carbide", "design": {"channel": "GaN", "host": "Sr", "guest": "Zr", "share": 0.2, "nitrogen": 0}, "what": "one periodic stack of partly crystallised Sr₀.₈Zr₀.₂O₁.₂ and GaN(0001), with two interfaces", "formula": "Ga120Sr40Zr10H18N120O69", "method": "Quenched from the melt with the learned potential PET-MAD, and partly relaxed in r²SCAN with the channel's inner planes held. The barriers use this stack's line-up, HSE06 edges for the channel, and dielectric-dependent PBE0 edges for the vibrating glass. The channel is two mirrored halves, whose backs are capped with hydrogen and face each other across a gap.", "check_against_measurements": {"summary": "Barriers for holes were compared with 18 photoemission values from three groups, mostly of simple oxides on GaN. A change of insulator within one group's values was 0.63 eV off, against 1.03 eV for predicting no change, but among the metal oxides alone it was hardly better than predicting no change. Barriers for electrons failed the same check (1.6 eV off, no better than no change), and oxynitrides, the interface's own dipole and the other properties are unchecked.", "properties": {"barrier for holes": {"bar": "missed, with an error in a change of 0.63 eV, where 0.5 was allowed and predicting no change gives 1.03", "least_change_taken_as_resolved": "0.65 eV"}}, "failed": {"barrier for electrons": "an error in a change of 1.63 eV, against a bar of 0.50 and 1.60 for predicting no change"}}, "known_limit": "Against 12 measured cases on GaN and SiC, ten of this method's conduction edges were within about 0.8 eV, as often high as low. MgO's was about 3 eV too low, and that of an oxide of Al and Ti 1.5 eV too high. So a change in the barrier for electrons between insulators was no better than predicting none.", "caveats": ["By our own rule, a cell is partly crystallised if its cations' strongest Bragg peak is over half a perfect crystal's. Glassy ones have 0.15 to 0.4 of it, and some lie between.", "The hybrid's gaps of these glasses can miss those of real films by about 2 eV either way. Silica's is 9.9 eV against a measured 8.9 (Afanas'ev and Stesmans, 2000), and MgO's barriers on GaN are 2.3 eV for holes and 0.1 for electrons, against a measured 1.2 and 2.8 (Supardan and colleagues, 2019)."], "quench_ps": 13.8, "partly_crystallised": true, "strongest_bragg_peak_of_the_cations": 0.55, "barriers_ev": {"electrons": 0.896, "holes": 0.743}, "r2scan_gap_at_one_k_point_ev": 2.398, "largest_force_left_ev_angstrom": 0.139, "structure_from_learned_potential": {"lattice_angstrom": [[9.567, 5.524, 0.0], [-9.567, 5.524, 0.0], [0.0, 0.0, 51.9]], "sites_fractional": [["Ga", 0.9974, 0.5009, 0.5422], ["Ga", 0.1674, 0.845, 0.5428], ["Ga", 0.0003, 0.9996, 0.5308], ["Ga", 0.1744, 0.3445, 0.5433], ["Ga", 0.3261, 0.6876, 0.542], ["Ga", 0.34, 0.1724, 0.5432], ["Ga", 0.504, 0.5149, 0.5433], ["Ga", 0.6633, 0.8368, 0.5425], ["Ga", 0.5154, 0.0128, 0.5416], ["Ga", 0.6656, 0.3358, 0.5315], ["Ga", 0.8336, 0.6691, 0.5415], ["Ga", 0.8455, 0.1734, 0.542], ["N", 0.1553, 0.6717, 0.5283], ["N", 0.3423, 0.0075, 0.5296], ["N", 0.1709, 0.1714, 0.5293], ["N", 0.3358, 0.5149, 0.5302], ["N", 0.5021, 0.8417, 0.5284], ["N", 0.4996, 0.3424, 0.5284], ["N", 0.6703, 0.6751, 0.5288], ["N", 0.8316, 0.0013, 0.5278], ["N", 0.6799, 0.175, 0.5269], ["N", 0.8337, 0.5032, 0.5275], ["N", 0.9978, 0.8317, 0.5265], ["N", 0.0074, 0.3396, 0.5289], ["Ga", 0.1654, 0.6672, 0.4911], ["Ga", 0.3344, 0.0004, 0.4917], ["Ga", 0.1705, 0.1709, 0.4904], ["Ga", 0.3338, 0.503, 0.4921], ["Ga", 0.4997, 0.8336, 0.4911], ["Ga", 0.4971, 0.3348, 0.4901], ["Ga", 0.6671, 0.6678, 0.4914], ["Ga", 0.8296, 0.9994, 0.4898], ["Ga", 0.6679, 0.1649, 0.4895], ["Ga", 0.8366, 0.5029, 0.4898], ["Ga", 0.0001, 0.83, 0.4894], ["Ga", 0.0014, 0.3345, 0.4914], ["N", 0.0, 0.5, 0.4782], ["N", 0.1667, 0.8333, 0.4782], ["N", 0.0, 0.0, 0.4782], ["N", 0.1667, 0.3333, 0.4782], ["N", 0.3333, 0.6667, 0.4782], ["N", 0.3333, 0.1667, 0.4782], ["N", 0.5, 0.5, 0.4782], ["N", 0.6667, 0.8333, 0.4782], ["N", 0.5, 0.0, 0.4782], ["N", 0.6667, 0.3333, 0.4782], ["N", 0.8333, 0.6667, 0.4782], ["N", 0.8333, 0.1667, 0.4782], ["Ga", 0.0, 0.5, 0.4405], ["Ga", 0.1667, 0.8333, 0.4405], ["Ga", 0.0, 0.0, 0.4405], ["Ga", 0.1667, 0.3333, 0.4405], ["Ga", 0.3333, 0.6667, 0.4405], ["Ga", 0.3333, 0.1667, 0.4405], ["Ga", 0.5, 0.5, 0.4405], ["Ga", 0.6667, 0.8333, 0.4405], ["Ga", 0.5, 0.0, 0.4405], ["Ga", 0.6667, 0.3333, 0.4405], ["Ga", 0.8333, 0.6667, 0.4405], ["Ga", 0.8333, 0.1667, 0.4405], ["N", 0.1667, 0.6667, 0.4282], ["N", 0.3333, 1.0, 0.4282], ["N", 0.1667, 0.1667, 0.4282], ["N", 0.3333, 0.5, 0.4282], ["N", 0.5, 0.8333, 0.4282], ["N", 0.5, 0.3333, 0.4282], ["N", 0.6667, 0.6667, 0.4282], ["N", 0.8333, 1.0, 0.4282], ["N", 0.6667, 0.1667, 0.4282], ["N", 0.8333, 0.5, 0.4282], ["N", 0.0, 0.8333, 0.4282], ["N", 1.0, 0.3333, 0.4282], ["Ga", 0.1667, 0.6667, 0.3905], ["Ga", 0.3333, 1.0, 0.3905], ["Ga", 0.1667, 0.1667, 0.3905], ["Ga", 0.3333, 0.5, 0.3905], ["Ga", 0.5, 0.8333, 0.3905], ["Ga", 0.5, 0.3333, 0.3905], ["Ga", 0.6667, 0.6667, 0.3905], ["Ga", 0.8333, 1.0, 0.3905], ["Ga", 0.6667, 0.1667, 0.3905], ["Ga", 0.8333, 0.5, 0.3905], ["Ga", 0.0, 0.8333, 0.3905], ["Ga", 1.0, 0.3333, 0.3905], ["N", 0.0, 0.5, 0.3781], ["N", 0.1667, 0.8333, 0.3781], ["N", 0.0, 0.0, 0.3781], ["N", 0.1667, 0.3333, 0.3781], ["N", 0.3333, 0.6667, 0.3781], ["N", 0.3333, 0.1667, 0.3781], ["N", 0.5, 0.5, 0.3781], ["N", 0.6667, 0.8333, 0.3781], ["N", 0.5, 0.0, 0.3781], ["N", 0.6667, 0.3333, 0.3781], ["N", 0.8333, 0.6667, 0.3781], ["N", 0.8333, 0.1667, 0.3781], ["Ga", 0.0, 0.5, 0.3404], ["Ga", 0.1667, 0.8333, 0.3404], ["Ga", 0.0, 0.0, 0.3404], ["Ga", 0.1667, 0.3333, 0.3404], ["Ga", 0.3333, 0.6667, 0.3404], ["Ga", 0.3333, 0.1667, 0.3404], ["Ga", 0.5, 0.5, 0.3404], ["Ga", 0.6667, 0.8333, 0.3404], ["Ga", 0.5, 0.0, 0.3404], ["Ga", 0.6667, 0.3333, 0.3404], ["Ga", 0.8333, 0.6667, 0.3404], ["Ga", 0.8333, 0.1667, 0.3404], ["N", 0.1667, 0.6667, 0.3281], ["N", 0.3333, 1.0, 0.3281], ["N", 0.1667, 0.1667, 0.3281], ["N", 0.3333, 0.5, 0.3281], ["N", 0.5, 0.8333, 0.3281], ["N", 0.5, 0.3333, 0.3281], ["N", 0.6667, 0.6667, 0.3281], ["N", 0.8333, 1.0, 0.3281], ["N", 0.6667, 0.1667, 0.3281], ["N", 0.8333, 0.5, 0.3281], ["N", 0.0, 0.8333, 0.3281], ["N", 1.0, 0.3333, 0.3281], ["H", 0.3333, 1.0, 0.3085], ["H", 0.1667, 0.1667, 0.3085], ["H", 0.3333, 0.5, 0.3085], ["H", 0.5, 0.8333, 0.3085], ["H", 0.6667, 0.6667, 0.3085], ["H", 0.6667, 0.1667, 0.3085], ["H", 0.8333, 0.5, 0.3085], ["H", 0.0, 0.8333, 0.3085], ["H", 1.0, 0.3333, 0.3085], ["Ga", 0.9946, 0.4966, 0.9994], ["Ga", 0.1734, 0.8305, 0.998], ["Ga", 0.9889, 0.985, 0.9979], ["Ga", 0.1817, 0.3271, 0.9979], ["Ga", 0.3291, 0.6557, 0.9976], ["Ga", 0.3259, 0.1581, 0.0085], ["Ga", 0.5139, 0.4906, 0.0003], ["Ga", 0.655, 0.8276, 0.9977], ["Ga", 0.5074, 0.0144, 0.9982], ["Ga", 0.6613, 0.3468, 0.0015], ["Ga", 0.8302, 0.6638, 0.0082], ["Ga", 0.8404, 0.1705, 0.9967], ["N", 0.1649, 0.6615, 0.0116], ["N", 0.3336, 0.9953, 0.013], ["N", 0.1552, 0.152, 0.0129], ["N", 0.3454, 0.497, 0.0114], ["N", 0.493, 0.8354, 0.0107], ["N", 0.4903, 0.3221, 0.0159], ["N", 0.6649, 0.6678, 0.0132], ["N", 0.8269, 0.9956, 0.0105], ["N", 0.6764, 0.1805, 0.011], ["N", 0.8325, 0.4989, 0.0148], ["N", 0.0032, 0.8281, 0.0125], ["N", 0.011, 0.3341, 0.0104], ["Ga", 0.1667, 0.6658, 0.0491], ["Ga", 0.3339, 0.9968, 0.0508], ["Ga", 0.1628, 0.1656, 0.0507], ["Ga", 0.3345, 0.5, 0.0491], ["Ga", 0.4984, 0.8332, 0.0486], ["Ga", 0.5003, 0.3337, 0.0524], ["Ga", 0.6643, 0.6677, 0.051], ["Ga", 0.8319, 0.9996, 0.0486], ["Ga", 0.6687, 0.1681, 0.0491], ["Ga", 0.8342, 0.4983, 0.0518], ["Ga", 0.0033, 0.8354, 0.0504], ["Ga", 0.0013, 0.333, 0.0486], ["N", 0.0, 0.5, 0.0624], ["N", 0.1667, 0.8333, 0.0624], ["N", 0.0, 0.0, 0.0624], ["N", 0.1667, 0.3333, 0.0624], ["N", 0.3333, 0.6667, 0.0624], ["N", 0.3333, 0.1667, 0.0624], ["N", 0.5, 0.5, 0.0624], ["N", 0.6667, 0.8333, 0.0624], ["N", 0.5, 0.0, 0.0624], ["N", 0.6667, 0.3333, 0.0624], ["N", 0.8333, 0.6667, 0.0624], ["N", 0.8333, 0.1667, 0.0624], ["Ga", 0.0, 0.5, 0.1001], ["Ga", 0.1667, 0.8333, 0.1001], ["Ga", 0.0, 0.0, 0.1001], ["Ga", 0.1667, 0.3333, 0.1001], ["Ga", 0.3333, 0.6667, 0.1001], ["Ga", 0.3333, 0.1667, 0.1001], ["Ga", 0.5, 0.5, 0.1001], ["Ga", 0.6667, 0.8333, 0.1001], ["Ga", 0.5, 0.0, 0.1001], ["Ga", 0.6667, 0.3333, 0.1001], ["Ga", 0.8333, 0.6667, 0.1001], ["Ga", 0.8333, 0.1667, 0.1001], ["N", 0.1667, 0.6667, 0.1124], ["N", 0.3333, 1.0, 0.1124], ["N", 0.1667, 0.1667, 0.1124], ["N", 0.3333, 0.5, 0.1124], ["N", 0.5, 0.8333, 0.1124], ["N", 0.5, 0.3333, 0.1124], ["N", 0.6667, 0.6667, 0.1124], ["N", 0.8333, 1.0, 0.1124], ["N", 0.6667, 0.1667, 0.1124], ["N", 0.8333, 0.5, 0.1124], ["N", 0.0, 0.8333, 0.1124], ["N", 1.0, 0.3333, 0.1124], ["Ga", 0.1667, 0.6667, 0.1501], ["Ga", 0.3333, 1.0, 0.1501], ["Ga", 0.1667, 0.1667, 0.1501], ["Ga", 0.3333, 0.5, 0.1501], ["Ga", 0.5, 0.8333, 0.1501], ["Ga", 0.5, 0.3333, 0.1501], ["Ga", 0.6667, 0.6667, 0.1501], ["Ga", 0.8333, 1.0, 0.1501], ["Ga", 0.6667, 0.1667, 0.1501], ["Ga", 0.8333, 0.5, 0.1501], ["Ga", 0.0, 0.8333, 0.1501], ["Ga", 1.0, 0.3333, 0.1501], ["N", 0.0, 0.5, 0.1625], ["N", 0.1667, 0.8333, 0.1625], ["N", 0.0, 0.0, 0.1625], ["N", 0.1667, 0.3333, 0.1625], ["N", 0.3333, 0.6667, 0.1625], ["N", 0.3333, 0.1667, 0.1625], ["N", 0.5, 0.5, 0.1625], ["N", 0.6667, 0.8333, 0.1625], ["N", 0.5, 0.0, 0.1625], ["N", 0.6667, 0.3333, 0.1625], ["N", 0.8333, 0.6667, 0.1625], ["N", 0.8333, 0.1667, 0.1625], ["Ga", 0.0, 0.5, 0.2002], ["Ga", 0.1667, 0.8333, 0.2002], ["Ga", 0.0, 0.0, 0.2002], ["Ga", 0.1667, 0.3333, 0.2002], ["Ga", 0.3333, 0.6667, 0.2002], ["Ga", 0.3333, 0.1667, 0.2002], ["Ga", 0.5, 0.5, 0.2002], ["Ga", 0.6667, 0.8333, 0.2002], ["Ga", 0.5, 0.0, 0.2002], ["Ga", 0.6667, 0.3333, 0.2002], ["Ga", 0.8333, 0.6667, 0.2002], ["Ga", 0.8333, 0.1667, 0.2002], ["N", 0.1667, 0.6667, 0.2125], ["N", 0.3333, 1.0, 0.2125], ["N", 0.1667, 0.1667, 0.2125], ["N", 0.3333, 0.5, 0.2125], ["N", 0.5, 0.8333, 0.2125], ["N", 0.5, 0.3333, 0.2125], ["N", 0.6667, 0.6667, 0.2125], ["N", 0.8333, 1.0, 0.2125], ["N", 0.6667, 0.1667, 0.2125], ["N", 0.8333, 0.5, 0.2125], ["N", 0.0, 0.8333, 0.2125], ["N", 1.0, 0.3333, 0.2125], ["H", 0.3333, 1.0, 0.2322], ["H", 0.1667, 0.1667, 0.2322], ["H", 0.3333, 0.5, 0.2322], ["H", 0.5, 0.8333, 0.2322], ["H", 0.6667, 0.6667, 0.2322], ["H", 0.6667, 0.1667, 0.2322], ["H", 0.8333, 0.5, 0.2322], ["H", 0.0, 0.8333, 0.2322], ["H", 1.0, 0.3333, 0.2322], ["O", 0.7725, 0.8781, 0.8594], ["Sr", 0.9, 0.0409, 0.6603], ["O", 0.1561, 0.2065, 0.6308], ["Sr", 0.9036, 0.1264, 0.8818], ["O", 0.3922, 0.7524, 0.6953], ["O", 0.1886, 0.9324, 0.6349], ["Zr", 0.0176, 0.6745, 0.8326], ["O", 0.765, 0.5107, 0.7596], ["O", 0.5246, 0.543, 0.5778], ["O", 0.9958, 0.6451, 0.906], ["O", 0.1648, 0.6937, 0.7471], ["O", 0.4183, 0.2353, 0.858], ["O", 0.8362, 0.9692, 0.6176], ["O", 0.1895, 0.8483, 0.9629], ["Sr", 0.348, 0.3411, 0.8218], ["O", 0.975, 0.9384, 0.9639], ["O", 0.0879, 0.2993, 0.7517], ["Sr", 0.6429, 0.1862, 0.6606], ["O", 0.7869, 0.2278, 0.6229], ["Sr", 0.3339, 0.085, 0.7703], ["O", 0.5162, 0.0661, 0.9646], ["Zr", 0.7176, 0.408, 0.7925], ["O", 0.8419, 0.5748, 0.8576], ["O", 0.0115, 0.3702, 0.902], ["O", 0.0554, 0.0432, 0.9042], ["Sr", 0.2434, 0.474, 0.879], ["Sr", 0.9803, 0.7288, 0.7673], ["O", 0.5076, 0.5833, 0.6351], ["O", 0.5253, 0.7912, 0.8032], ["Sr", 0.0218, 0.8833, 0.7052], ["O", 0.6479, 0.8514, 0.5776], ["O", 0.8089, 0.0448, 0.749], ["Sr", 0.1459, 0.5264, 0.7784], ["Zr", 0.2404, 0.1146, 0.6507], ["O", 0.467, 0.4738, 0.6969], ["O", 0.5835, 0.0756, 0.5748], ["Sr", 0.5898, 0.4645, 0.8773], ["O", 0.3262, 0.0433, 0.9022], ["O", 0.605, 0.204, 0.7852], ["Sr", 0.4034, 0.8445, 0.943], ["O", 0.4768, 0.6212, 0.8532], ["O", 0.8238, 0.5633, 0.6309], ["O", 0.1427, 0.1022, 0.6842], ["O", 0.8214, 0.2711, 0.8596], ["Zr", 0.2023, 0.6617, 0.7111], ["O", 0.1892, 0.3337, 0.5782], ["Sr", 0.8031, 0.9644, 0.9396], ["Sr", 0.0831, 0.3988, 0.9461], ["Sr", 0.0318, 0.0018, 0.828], ["O", 0.4423, 0.8524, 0.8576], ["O", 0.1367, 0.9053, 0.5741], ["Sr", 0.7395, 0.3986, 0.5957], ["O", 0.3965, 0.2213, 0.7361], ["O", 0.1151, 0.4646, 0.6996], ["O", 0.9253, 0.7598, 0.8094], ["O", 0.3476, 0.3468, 0.9029], ["O", 0.1402, 0.2208, 0.8565], ["O", 0.7582, 0.0922, 0.6879], ["Sr", 0.6832, 0.7081, 0.8221], ["Zr", 0.006, 0.1099, 0.7675], ["Sr", 0.3868, 0.3652, 0.6061], ["O", 0.6243, 0.4528, 0.9745], ["Sr", 0.4714, 0.5665, 0.9381], ["Sr", 0.6682, 0.5781, 0.666], ["O", 0.2997, 0.617, 0.9633], ["Sr", 0.9607, 0.5215, 0.6623], ["Zr", 0.3691, 0.709, 0.8273], ["O", 0.853, 0.1782, 0.9614], ["O", 0.8779, 0.1518, 0.5759], ["Zr", 0.9035, 0.4543, 0.8836], ["O", 0.2064, 0.7294, 0.811], ["O", 0.1869, 0.5943, 0.6355], ["Sr", 0.2551, 0.2919, 0.7174], ["Sr", 0.9057, 0.7934, 0.8853], ["O", 0.6174, 0.789, 0.9634], ["Sr", 0.0349, 0.3556, 0.6062], ["Sr", 0.8813, 0.2694, 0.7189], ["Sr", 0.6089, 0.4039, 0.7228], ["O", 0.0912, 0.5653, 0.8575], ["O", 0.3928, 0.6903, 0.9053], ["Sr", 0.0578, 0.0713, 0.5903], ["O", 0.9683, 0.4758, 0.5771], ["O", 0.8042, 0.8204, 0.6864], ["Sr", 0.9574, 0.6916, 0.9482], ["O", 0.1827, 0.1472, 0.7926], ["O", 0.6594, 0.9825, 0.9016], ["Sr", 0.4226, 0.6896, 0.6018], ["O", 0.5992, 0.4632, 0.8113], ["O", 0.4417, 0.2169, 0.6437], ["O", 0.1133, 0.7362, 0.6885], ["O", 0.2231, 0.3013, 0.9649], ["Sr", 0.2039, 0.0788, 0.9439], ["O", 0.3712, 0.195, 0.5776], ["O", 0.0979, 0.8507, 0.8539], ["Sr", 0.2325, 0.7982, 0.885], ["Sr", 0.6591, 0.8802, 0.7108], ["Sr", 0.7058, 0.2729, 0.9445], ["Sr", 0.6763, 0.0281, 0.7878], ["Sr", 0.3323, 0.5259, 0.6671], ["O", 0.2994, 0.7539, 0.5736], ["Sr", 0.7243, 0.7143, 0.605], ["O", 0.0425, 0.9611, 0.7499], ["O", 0.7082, 0.3566, 0.9009], ["Zr", 0.2586, 0.166, 0.8838], ["Sr", 0.0537, 0.6987, 0.6], ["Zr", 0.5777, 0.7939, 0.8819], ["Zr", 0.7065, 0.0352, 0.6013], ["Sr", 0.5663, 0.1262, 0.8743], ["O", 0.2524, 0.4982, 0.8168], ["O", 0.9241, 0.4809, 0.8036], ["O", 0.8429, 0.6501, 0.5758], ["O", 0.6583, 0.6911, 0.9037], ["Sr", 0.9971, 0.3315, 0.8283], ["O", 0.7616, 0.3851, 0.6908], ["O", 0.5223, 0.9342, 0.6248], ["Sr", 0.317, 0.8249, 0.6544], ["O", 0.9095, 0.103, 0.8017], ["O", 0.9364, 0.4825, 0.9658], ["Sr", 0.3666, 0.9978, 0.5961]]}, "structure_after_r2scan": {"lattice_angstrom": [[9.567, 5.524, 0.0], [-9.567, 5.524, 0.0], [0.0, 0.0, 51.9]], "sites_fractional": [["Ga", 0.9971, 0.497, 0.5421], ["Ga", 0.1663, 0.8417, 0.5426], ["Ga", 0.9993, 0.9979, 0.5309], ["Ga", 0.1742, 0.3395, 0.5432], ["Ga", 0.3258, 0.6832, 0.5422], ["Ga", 0.3413, 0.1688, 0.543], ["Ga", 0.503, 0.5113, 0.5433], ["Ga", 0.6622, 0.8323, 0.5423], ["Ga", 0.5149, 0.0089, 0.5417], ["Ga", 0.6655, 0.3341, 0.5316], ["Ga", 0.8329, 0.6657, 0.5416], ["Ga", 0.8446, 0.1695, 0.542], ["N", 0.1556, 0.6692, 0.5285], ["N", 0.342, 0.0035, 0.5294], ["N", 0.1715, 0.1679, 0.5291], ["N", 0.3349, 0.5116, 0.5302], ["N", 0.5013, 0.8381, 0.5284], ["N", 0.4994, 0.34, 0.5283], ["N", 0.6695, 0.6713, 0.5287], ["N", 0.8302, 0.9981, 0.5277], ["N", 0.6789, 0.1727, 0.5273], ["N", 0.8342, 0.5009, 0.5274], ["N", 0.9972, 0.83, 0.5267], ["N", 0.007, 0.3357, 0.5288], ["Ga", 0.1653, 0.6669, 0.4913], ["Ga", 0.3345, 0.9998, 0.4918], ["Ga", 0.1706, 0.1706, 0.4905], ["Ga", 0.3337, 0.5028, 0.4922], ["Ga", 0.4995, 0.8332, 0.4912], ["Ga", 0.4971, 0.3348, 0.4903], ["Ga", 0.6669, 0.6674, 0.4915], ["Ga", 0.8293, 0.9991, 0.4899], ["Ga", 0.6679, 0.1646, 0.4897], ["Ga", 0.8366, 0.5028, 0.4899], ["Ga", 0.9999, 0.8297, 0.4896], ["Ga", 0.0014, 0.3341, 0.4915], ["N", 0.0, 0.5, 0.4782], ["N", 0.1667, 0.8333, 0.4782], ["N", 0.0, 0.0, 0.4782], ["N", 0.1667, 0.3333, 0.4782], ["N", 0.3333, 0.6667, 0.4782], ["N", 0.3333, 0.1667, 0.4782], ["N", 0.5, 0.5, 0.4782], ["N", 0.6667, 0.8333, 0.4782], ["N", 0.5, 0.0, 0.4782], ["N", 0.6667, 0.3333, 0.4782], ["N", 0.8333, 0.6667, 0.4782], ["N", 0.8333, 0.1667, 0.4782], ["Ga", 0.0, 0.5, 0.4405], ["Ga", 0.1667, 0.8333, 0.4405], ["Ga", 0.0, 0.0, 0.4405], ["Ga", 0.1667, 0.3333, 0.4405], ["Ga", 0.3333, 0.6667, 0.4405], ["Ga", 0.3333, 0.1667, 0.4405], ["Ga", 0.5, 0.5, 0.4405], ["Ga", 0.6667, 0.8333, 0.4405], ["Ga", 0.5, 0.0, 0.4405], ["Ga", 0.6667, 0.3333, 0.4405], ["Ga", 0.8333, 0.6667, 0.4405], ["Ga", 0.8333, 0.1667, 0.4405], ["N", 0.1667, 0.6667, 0.4282], ["N", 0.3333, 1.0, 0.4282], ["N", 0.1667, 0.1667, 0.4282], ["N", 0.3333, 0.5, 0.4282], ["N", 0.5, 0.8333, 0.4282], ["N", 0.5, 0.3333, 0.4282], ["N", 0.6667, 0.6667, 0.4282], ["N", 0.8333, 1.0, 0.4282], ["N", 0.6667, 0.1667, 0.4282], ["N", 0.8333, 0.5, 0.4282], ["N", 0.0, 0.8333, 0.4282], ["N", 1.0, 0.3333, 0.4282], ["Ga", 0.1667, 0.6667, 0.3905], ["Ga", 0.3333, 1.0, 0.3905], ["Ga", 0.1667, 0.1667, 0.3905], ["Ga", 0.3333, 0.5, 0.3905], ["Ga", 0.5, 0.8333, 0.3905], ["Ga", 0.5, 0.3333, 0.3905], ["Ga", 0.6667, 0.6667, 0.3905], ["Ga", 0.8333, 1.0, 0.3905], ["Ga", 0.6667, 0.1667, 0.3905], ["Ga", 0.8333, 0.5, 0.3905], ["Ga", 0.0, 0.8333, 0.3905], ["Ga", 1.0, 0.3333, 0.3905], ["N", 0.0, 0.5, 0.3781], ["N", 0.1667, 0.8333, 0.3781], ["N", 0.0, 0.0, 0.3781], ["N", 0.1667, 0.3333, 0.3781], ["N", 0.3333, 0.6667, 0.3781], ["N", 0.3333, 0.1667, 0.3781], ["N", 0.5, 0.5, 0.3781], ["N", 0.6667, 0.8333, 0.3781], ["N", 0.5, 0.0, 0.3781], ["N", 0.6667, 0.3333, 0.3781], ["N", 0.8333, 0.6667, 0.3781], ["N", 0.8333, 0.1667, 0.3781], ["Ga", 0.0, 0.5, 0.3404], ["Ga", 0.1667, 0.8333, 0.3404], ["Ga", 0.0, 0.0, 0.3404], ["Ga", 0.1667, 0.3333, 0.3404], ["Ga", 0.3333, 0.6667, 0.3404], ["Ga", 0.3333, 0.1667, 0.3404], ["Ga", 0.5, 0.5, 0.3404], ["Ga", 0.6667, 0.8333, 0.3404], ["Ga", 0.5, 0.0, 0.3404], ["Ga", 0.6667, 0.3333, 0.3404], ["Ga", 0.8333, 0.6667, 0.3404], ["Ga", 0.8333, 0.1667, 0.3404], ["N", 0.1667, 0.6667, 0.3281], ["N", 0.3333, 1.0, 0.3281], ["N", 0.1667, 0.1667, 0.3281], ["N", 0.3333, 0.5, 0.3281], ["N", 0.5, 0.8333, 0.3281], ["N", 0.5, 0.3333, 0.3281], ["N", 0.6667, 0.6667, 0.3281], ["N", 0.8333, 1.0, 0.3281], ["N", 0.6667, 0.1667, 0.3281], ["N", 0.8333, 0.5, 0.3281], ["N", 0.0, 0.8333, 0.3281], ["N", 1.0, 0.3333, 0.3281], ["H", 0.3333, 1.0, 0.3085], ["H", 0.1667, 0.1667, 0.3085], ["H", 0.3333, 0.5, 0.3085], ["H", 0.5, 0.8333, 0.3085], ["H", 0.6667, 0.6667, 0.3085], ["H", 0.6667, 0.1667, 0.3085], ["H", 0.8333, 0.5, 0.3085], ["H", 0.0, 0.8333, 0.3085], ["H", 1.0, 0.3333, 0.3085], ["Ga", 0.9947, 0.4991, 0.9993], ["Ga", 0.1708, 0.8321, 0.9976], ["Ga", 0.9868, 0.9874, 0.9982], ["Ga", 0.1793, 0.3312, 0.9969], ["Ga", 0.3289, 0.6615, 0.9969], ["Ga", 0.3265, 0.1591, 0.0081], ["Ga", 0.5146, 0.4924, 0.0004], ["Ga", 0.6546, 0.8244, 0.9981], ["Ga", 0.5063, 0.0108, 0.9974], ["Ga", 0.6609, 0.3478, 0.0017], ["Ga", 0.8313, 0.6648, 0.0077], ["Ga", 0.8384, 0.1715, 0.9969], ["N", 0.1642, 0.6642, 0.0116], ["N", 0.334, 0.9961, 0.0126], ["N", 0.1568, 0.1564, 0.012], ["N", 0.3448, 0.4998, 0.0105], ["N", 0.4939, 0.8354, 0.0108], ["N", 0.4896, 0.3234, 0.016], ["N", 0.6656, 0.6665, 0.0137], ["N", 0.8247, 0.9964, 0.0109], ["N", 0.6731, 0.1799, 0.0108], ["N", 0.8321, 0.4995, 0.0149], ["N", 0.0024, 0.8307, 0.0125], ["N", 0.0096, 0.3358, 0.0104], ["Ga", 0.1666, 0.6662, 0.049], ["Ga", 0.334, 0.9968, 0.0504], ["Ga", 0.1628, 0.1661, 0.0502], ["Ga", 0.3346, 0.5005, 0.0486], ["Ga", 0.4984, 0.8333, 0.0485], ["Ga", 0.5002, 0.3338, 0.0524], ["Ga", 0.6648, 0.6675, 0.051], ["Ga", 0.8312, 0.9996, 0.0487], ["Ga", 0.668, 0.1679, 0.0488], ["Ga", 0.8342, 0.4987, 0.0517], ["Ga", 0.003, 0.8354, 0.0503], ["Ga", 0.0013, 0.3334, 0.0485], ["N", 0.0, 0.5, 0.0624], ["N", 0.1667, 0.8333, 0.0624], ["N", 0.0, 0.0, 0.0624], ["N", 0.1667, 0.3333, 0.0624], ["N", 0.3333, 0.6667, 0.0624], ["N", 0.3333, 0.1667, 0.0624], ["N", 0.5, 0.5, 0.0624], ["N", 0.6667, 0.8333, 0.0624], ["N", 0.5, 0.0, 0.0624], ["N", 0.6667, 0.3333, 0.0624], ["N", 0.8333, 0.6667, 0.0624], ["N", 0.8333, 0.1667, 0.0624], ["Ga", 0.0, 0.5, 0.1001], ["Ga", 0.1667, 0.8333, 0.1001], ["Ga", 0.0, 0.0, 0.1001], ["Ga", 0.1667, 0.3333, 0.1001], ["Ga", 0.3333, 0.6667, 0.1001], ["Ga", 0.3333, 0.1667, 0.1001], ["Ga", 0.5, 0.5, 0.1001], ["Ga", 0.6667, 0.8333, 0.1001], ["Ga", 0.5, 0.0, 0.1001], ["Ga", 0.6667, 0.3333, 0.1001], ["Ga", 0.8333, 0.6667, 0.1001], ["Ga", 0.8333, 0.1667, 0.1001], ["N", 0.1667, 0.6667, 0.1124], ["N", 0.3333, 1.0, 0.1124], ["N", 0.1667, 0.1667, 0.1124], ["N", 0.3333, 0.5, 0.1124], ["N", 0.5, 0.8333, 0.1124], ["N", 0.5, 0.3333, 0.1124], ["N", 0.6667, 0.6667, 0.1124], ["N", 0.8333, 1.0, 0.1124], ["N", 0.6667, 0.1667, 0.1124], ["N", 0.8333, 0.5, 0.1124], ["N", 0.0, 0.8333, 0.1124], ["N", 1.0, 0.3333, 0.1124], ["Ga", 0.1667, 0.6667, 0.1501], ["Ga", 0.3333, 1.0, 0.1501], ["Ga", 0.1667, 0.1667, 0.1501], ["Ga", 0.3333, 0.5, 0.1501], ["Ga", 0.5, 0.8333, 0.1501], ["Ga", 0.5, 0.3333, 0.1501], ["Ga", 0.6667, 0.6667, 0.1501], ["Ga", 0.8333, 1.0, 0.1501], ["Ga", 0.6667, 0.1667, 0.1501], ["Ga", 0.8333, 0.5, 0.1501], ["Ga", 0.0, 0.8333, 0.1501], ["Ga", 1.0, 0.3333, 0.1501], ["N", 0.0, 0.5, 0.1625], ["N", 0.1667, 0.8333, 0.1625], ["N", 0.0, 0.0, 0.1625], ["N", 0.1667, 0.3333, 0.1625], ["N", 0.3333, 0.6667, 0.1625], ["N", 0.3333, 0.1667, 0.1625], ["N", 0.5, 0.5, 0.1625], ["N", 0.6667, 0.8333, 0.1625], ["N", 0.5, 0.0, 0.1625], ["N", 0.6667, 0.3333, 0.1625], ["N", 0.8333, 0.6667, 0.1625], ["N", 0.8333, 0.1667, 0.1625], ["Ga", 0.0, 0.5, 0.2002], ["Ga", 0.1667, 0.8333, 0.2002], ["Ga", 0.0, 0.0, 0.2002], ["Ga", 0.1667, 0.3333, 0.2002], ["Ga", 0.3333, 0.6667, 0.2002], ["Ga", 0.3333, 0.1667, 0.2002], ["Ga", 0.5, 0.5, 0.2002], ["Ga", 0.6667, 0.8333, 0.2002], ["Ga", 0.5, 0.0, 0.2002], ["Ga", 0.6667, 0.3333, 0.2002], ["Ga", 0.8333, 0.6667, 0.2002], ["Ga", 0.8333, 0.1667, 0.2002], ["N", 0.1667, 0.6667, 0.2125], ["N", 0.3333, 1.0, 0.2125], ["N", 0.1667, 0.1667, 0.2125], ["N", 0.3333, 0.5, 0.2125], ["N", 0.5, 0.8333, 0.2125], ["N", 0.5, 0.3333, 0.2125], ["N", 0.6667, 0.6667, 0.2125], ["N", 0.8333, 1.0, 0.2125], ["N", 0.6667, 0.1667, 0.2125], ["N", 0.8333, 0.5, 0.2125], ["N", 0.0, 0.8333, 0.2125], ["N", 1.0, 0.3333, 0.2125], ["H", 0.3333, 1.0, 0.2322], ["H", 0.1667, 0.1667, 0.2322], ["H", 0.3333, 0.5, 0.2322], ["H", 0.5, 0.8333, 0.2322], ["H", 0.6667, 0.6667, 0.2322], ["H", 0.6667, 0.1667, 0.2322], ["H", 0.8333, 0.5, 0.2322], ["H", 0.0, 0.8333, 0.2322], ["H", 1.0, 0.3333, 0.2322], ["O", 0.7146, 0.8047, 0.8584], ["Sr", 0.8877, 0.9999, 0.6609], ["O", 0.1581, 0.187, 0.6304], ["Sr", 0.8496, 0.0499, 0.88], ["O", 0.3702, 0.7051, 0.6956], ["O", 0.1872, 0.9108, 0.6352], ["Zr", 0.9629, 0.601, 0.8317], ["O", 0.7188, 0.4339, 0.7574], ["O", 0.5182, 0.5334, 0.5779], ["O", 0.9446, 0.5725, 0.9066], ["O", 0.121, 0.6359, 0.7457], ["O", 0.3641, 0.1582, 0.8568], ["O", 0.835, 0.9542, 0.6169], ["O", 0.18, 0.854, 0.9627], ["Sr", 0.2953, 0.269, 0.8209], ["O", 0.965, 0.9451, 0.9642], ["O", 0.045, 0.2388, 0.7505], ["Sr", 0.6291, 0.1437, 0.6586], ["O", 0.7857, 0.2141, 0.6224], ["Sr", 0.2891, 0.0187, 0.7695], ["O", 0.5159, 0.053, 0.9633], ["Zr", 0.6672, 0.3358, 0.7907], ["O", 0.7887, 0.502, 0.8568], ["O", 0.9602, 0.3014, 0.9022], ["O", 0.0009, 0.9635, 0.9036], ["Sr", 0.1917, 0.3938, 0.8792], ["Sr", 0.925, 0.6601, 0.7653], ["O", 0.4995, 0.5595, 0.6356], ["O", 0.4719, 0.7151, 0.8022], ["Sr", 0.0099, 0.8427, 0.7043], ["O", 0.6464, 0.8394, 0.5775], ["O", 0.766, 0.9876, 0.7476], ["Sr", 0.0967, 0.4642, 0.7777], ["Zr", 0.2371, 0.0924, 0.6509], ["O", 0.439, 0.4166, 0.6957], ["O", 0.5824, 0.0646, 0.575], ["Sr", 0.5274, 0.3845, 0.8794], ["O", 0.279, 0.9626, 0.9009], ["O", 0.5553, 0.1324, 0.7836], ["Sr", 0.3767, 0.8511, 0.9381], ["O", 0.4187, 0.5449, 0.8524], ["O", 0.8154, 0.5392, 0.6303], ["O", 0.1239, 0.0655, 0.6831], ["O", 0.7736, 0.2009, 0.8591], ["Zr", 0.1774, 0.6133, 0.7105], ["O", 0.1884, 0.3216, 0.5778], ["Sr", 0.7867, 0.9618, 0.9404], ["Sr", 0.0709, 0.406, 0.9433], ["Sr", 0.9773, 0.9277, 0.8257], ["O", 0.3923, 0.7804, 0.8564], ["O", 0.1366, 0.895, 0.5746], ["Sr", 0.7331, 0.3772, 0.5953], ["O", 0.3466, 0.1433, 0.7332], ["O", 0.092, 0.4191, 0.6979], ["O", 0.8702, 0.6838, 0.808], ["O", 0.2809, 0.249, 0.902], ["O", 0.0844, 0.1396, 0.8553], ["O", 0.7405, 0.0484, 0.6867], ["Sr", 0.6273, 0.6291, 0.8218], ["Zr", 0.9603, 0.0474, 0.7662], ["Sr", 0.3833, 0.349, 0.606], ["O", 0.622, 0.4491, 0.9744], ["Sr", 0.4459, 0.5558, 0.941], ["Sr", 0.6514, 0.5315, 0.6661], ["O", 0.2944, 0.6323, 0.9627], ["Sr", 0.9421, 0.4781, 0.6611], ["Zr", 0.317, 0.6343, 0.8267], ["O", 0.8484, 0.1806, 0.9618], ["O", 0.8762, 0.142, 0.5756], ["Zr", 0.8534, 0.3832, 0.8825], ["O", 0.1544, 0.6574, 0.811], ["O", 0.1806, 0.5694, 0.6343], ["Sr", 0.2235, 0.2454, 0.7176], ["Sr", 0.8452, 0.7155, 0.8843], ["O", 0.6187, 0.7727, 0.9644], ["Sr", 0.034, 0.3445, 0.6057], ["Sr", 0.8534, 0.2235, 0.7183], ["Sr", 0.5663, 0.3268, 0.7207], ["O", 0.0378, 0.4919, 0.8569], ["O", 0.334, 0.6187, 0.9043], ["Sr", 0.0539, 0.0579, 0.5903], ["O", 0.9651, 0.4657, 0.5768], ["O", 0.7899, 0.7755, 0.685], ["Sr", 0.9534, 0.6933, 0.9461], ["O", 0.1336, 0.0794, 0.791], ["O", 0.6059, 0.9108, 0.9009], ["Sr", 0.4193, 0.6742, 0.6026], ["O", 0.5431, 0.3895, 0.8077], ["O", 0.4383, 0.1951, 0.6433], ["O", 0.0975, 0.6924, 0.6869], ["O", 0.218, 0.3157, 0.963], ["Sr", 0.1815, 0.0798, 0.9421], ["O", 0.3789, 0.1856, 0.5772], ["O", 0.0415, 0.778, 0.853], ["Sr", 0.179, 0.7192, 0.8834], ["Sr", 0.6399, 0.8338, 0.7096], ["Sr", 0.6999, 0.2738, 0.9452], ["Sr", 0.6254, 0.9547, 0.7864], ["Sr", 0.3167, 0.4873, 0.6668], ["O", 0.3002, 0.7423, 0.5743], ["Sr", 0.7183, 0.6965, 0.606], ["O", 0.9879, 0.894, 0.7488], ["O", 0.6587, 0.2868, 0.9], ["Zr", 0.1995, 0.0762, 0.8815], ["Sr", 0.0471, 0.6855, 0.6006], ["Zr", 0.5217, 0.7221, 0.8809], ["Zr", 0.7058, 0.021, 0.601], ["Sr", 0.5178, 0.0562, 0.8732], ["O", 0.1984, 0.4251, 0.8153], ["O", 0.8731, 0.4103, 0.8027], ["O", 0.8398, 0.6425, 0.5758], ["O", 0.5956, 0.6121, 0.9016], ["Sr", 0.9465, 0.26, 0.8271], ["O", 0.7407, 0.3414, 0.689], ["O", 0.5233, 0.9209, 0.6251], ["Sr", 0.304, 0.792, 0.6552], ["O", 0.8602, 0.0354, 0.8001], ["O", 0.9367, 0.4906, 0.966], ["Sr", 0.3656, 0.9849, 0.5969]]}, "definitions": "The barrier for holes is the channel's valence edge less the insulator's, and that for electrons is the insulator's conduction edge less the channel's. By our own rule, the glass's valence edge passes over one filled level for every 20 anions, which in oxides usually puts it 0.2 to 0.7 eV under the highest, and with nitrogen can put it further. Its conduction edge passes over up to as many empty levels that are spread over fewer than ten atoms.", "run_times": ["r²SCAN and HSE06 on the channel's crystal (4 atoms): 11 s on 16 vCPUs (Intel Xeon).", "melt, quench and vibrations of the glass with PET-MAD, 6 runs (99 atoms): 1,773 to 1,857 s each on 4 vCPUs (AMD EPYC).", "r²SCAN relaxation of the glass in the DFT code, 6 runs (99 atoms): 308 to 1,218 s each on 16 vCPUs (AMD EPYC, Intel Xeon).", "levels of the glass in the DFT code, once with HSE06 and twice with dielectric-dependent PBE0, 6 runs (99 atoms): 259 to 737 s each on 16 vCPUs (AMD EPYC, Intel Xeon).", "melt and quench of the insulator on the channel with PET-MAD, 10 runs (287 atoms): 1,394 to 1,712 s each on 16 vCPUs (AMD EPYC).", "r²SCAN relaxation of the stack in the DFT code, 10 runs (377 atoms): 481 to 1,239 s each on 16 vCPUs (AMD EPYC, Intel Xeon)."]}